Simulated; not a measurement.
{"fragment": "SiH3SiH2SiH2", "formula": "Si3H7", "covered_by": "N(CH3)2*, 5 in the cell, or 3.7 a nm²", "face": "Mo₃Si(110)", "about": "Part of a network of reactions for the thermal atomic layer deposition of Mo3Si on itself. The slab was cut from the crystal at rev-vdW-DF2's lattice (a = 4.891 Å), and is 6.7 Å thick, with its lowest 44% of atoms held and Si outermost. In rev-vdW-DF2 it had the lowest surface energy of 15 endings of 5 low-index faces that aren't polar, each in its smallest cell, at chemical potentials midway between those of the film's equilibria with its two neighbouring solids. In rev-vdW-DF2's tests of this slab with Cl, CO and an adatom, a finer k-mesh than the energies' moved an energy of adsorption by up to 0.008 eV (0.5%), a wider cell (where the site was the same) by 0.005 eV (0.3%), and more held layers by 0.05 eV (3.1%), where the percentages are of those energies' mean size.", "method": "Plane-wave PAW DFT in our DFT code. rev-vdW-DF2 made the structures and vibrations, from starts that learned potentials proposed, and r²SCAN+rVV10, optB88-vdW and RPBE are single points on those structures. optB88-vdW is close kin to rev-vdW-DF2, so their agreement shows little. RPBE has no dispersion, so it binds large fragments too weakly, to the slab and to each other. A star marks what is adsorbed. Energies are electronic, with no zero-point energy unless they say so. PET-MAD ran with D3 dispersion. The slab is Mo48Si24, with its lowest 32 atoms held, in a cell of 1.35 nm² by 25 Å, with a dipole correction. Its k-mesh is 2×2 shifted for structures and 3×3 shifted for energies, which are extrapolated from a Gaussian smearing of 0.2 eV. Each energy had a search for lower electronic states. rev-vdW-DF2's also tested for a magnet, and the other methods have spin only where it found one. In a bond or a structure the slab's atoms are marked (s) and the layer's (l), and z is from the slab's highest atom under the layer alone. Atoms count as bonded within 1.22 times the sum of their covalent radii plus 0.1 Å, and hollows of different stacking aren't told apart. Wavenumbers are with the slab held still, so by the reduced mass the stretch of a bond to one of its atoms is too low, by up to about half where that atom is much the lighter. The layer is held still too, so the stretch of a heavy atom's bond to one of its light atoms can be several times too low. The layer's copies are spectators, and whatever the equation names is added to them. Every structure has that same count, which stay whole on the slab but are arranged anew, and its energy is taken against the layer alone, as its own search arranged it, which needn't be the lowest way. What is added can squeeze the spectators into the rest of a small cell, which can cost more than on a wide face at this coverage. Only a metal atom that is added, bare or in a complex, may bond to spectators, and not if one of its ligands is their like. Any other bond to one counts as another species, and so as another step. Whether such a layer would form, or last at a process's temperature, isn't tested here.", "the_layer_alone_in_rev-vdW-DF2": {"copies_by_their_bonds": {"N to 1 Mo and 1 Si": 3, "N to 1 Si": 2}}, "known_errors": ["Against 9 binding energies of H, O and small molecules on Ru, Rh and Ir, derived from measurements, the mean absolute error was 0.33 eV (29% of the mean size) in rev-vdW-DF2, 0.49 (43%) in r²SCAN+rVV10, 0.33 (29%) in optB88-vdW and 0.29 (25%) in RPBE. In rev-vdW-DF2, all of them were too strong. RPBE's error is mostly that of NH₃ and two alkanes, which it binds too weakly or not at all. In rev-vdW-DF2, 7 differences between them of over 0.2 eV (0.61 on average) were 25% off, and 100% had the right sign. So rev-vdW-DF2 missed our pass mark (0.2 eV and 25%, with differences under 50% off and 85% right in sign). Trends between faces are barely tested. No measured case had a halogen, a precursor or a large ligand, or was on Mo or a compound.", "That check is of clean faces. Among spectators only two values were checked, water's binding among O on Ru and CO's barrier to burning among O on Rh (with 0.44 of a layer, against the measured 0.5), and the mean absolute error was 0.18 eV (20% of the mean size) in rev-vdW-DF2, 0.33 (37%) in r²SCAN+rVV10, 0.18 (21%) in optB88-vdW and 0.27 (30%) in RPBE. These are too few for a pass.", "A lower arrangement may exist. A fragment that is no step's reactant has seldom had such a start.", "Of 161 random states and tops on covered faces, a search twice as long from another seed found one lower by over 0.1 eV for 29 (18%), by 1.12 eV at most, and only a higher one for 25. It found one for 1 of the 2 that had none.", "In 14 random cases with no spin in the narrower cells, VASP's r²SCAN+rVV10 gave the saddles' heights over their two ends within 0.008 eV of this program's on average (1.0% of their mean size), and 0.04 eV at worst."], "search": "The learned potential PET-MAD relaxed 64 starts, and then 32 changes to the lowest. Some were set aside, as it broke up (10 starts); it bonded to a spectator (3 starts). Another learned potential relaxed the lowest again. DFT relaxed 5 of the proposed structures.", "reaction": "3 SiH4(g) → SiH3SiH2SiH2* + 2.5 H2(g)", "its_energy_eV": {"covered": {"rev-vdW-DF2": -1.53, "r²SCAN+rVV10": -1.76, "optB88-vdW": -1.42, "RPBE": -0.18, "range": "1.58 eV, 129% of their mean size (0.34 eV without RPBE)", "signs": "agree"}, "clean": {"rev-vdW-DF2": -1.97, "r²SCAN+rVV10": -2.07, "optB88-vdW": -1.69, "RPBE": -0.87}}, "rise_from_the_clean_face_eV": {"rev-vdW-DF2": 0.44, "r²SCAN+rVV10": 0.31, "optB88-vdW": 0.26, "RPBE": 0.69, "range": "0.43 eV, 101% of their mean size (0.18 eV without RPBE)", "signs": "agree"}, "in_rev-vdW-DF2": {"bonded": "Si to 2 Mo and 1 Si; H to 1 Mo (×2); Si to 2 Mo and 2 Si", "bonded_on_the_clean_face": "Si to 2 Mo and 1 Si; H to 1 Mo (×2); Si to 2 Mo and 2 Si", "bonds_to_the_slab_Å": {"Si1–Si(s)": [2.3], "Si1–Mo(s)": [2.49, 2.61], "H3–Mo(s)": [1.84], "Si4–Mo(s)": [2.59, 2.65], "Si4–Si(s)": [2.72, 2.8], "H5–Mo(s)": [1.84]}, "own_bonds_Å": {"Si1–H2": 1.5, "Si1–H3": 1.66, "Si1–Si4": 2.67, "Si4–H5": 1.7, "Si4–H6": 1.55, "Si4–Si7": 2.37, "Si7–H8": 1.5, "Si7–H9": 1.49, "Si7–H10": 1.5}, "bader_charge_e": -0.53, "bader_charges_e": {"Si1": 0.96, "Si4": 0.89, "Si7": 1.91}, "work_function_eV": {"the_layer_alone": 3.42, "with_it": 3.88}, "wavenumbers_cm-1": "88 107 147 178 198 210 223 284 345 430 457 466 485 536 583 621 678 748 838 912 916 1156 1342 1457 1509 1824 2104 2119 2130 2175", "to_the_nearest_spectators_Å": ["H3–H(l) 2.05", "H3–C(l) 2.68", "Si7–H(l) 2.88"], "structure_Å": "Si1 0.00 0.00 1.28; H2 0.08 -0.25 2.76; H3 1.55 0.56 1.16; Si4 -1.84 1.93 1.47; H5 -2.47 3.48 1.18; H6 -0.50 2.32 2.14; Si7 -2.94 1.68 3.55; H8 -2.57 0.36 4.14; H9 -4.43 1.81 3.56; H10 -2.38 2.74 4.45; Mo(s) -1.53 0.44 -0.63; Mo(s) 1.60 0.66 -0.67; Si(s) 0.05 -1.74 -0.22; Mo(s) -2.34 3.43 -0.65; Si(s) -3.97 1.26 -0.22; Si(s) 0.09 2.68 -0.30; H(l) 2.87 2.06 1.65; C(l) 3.39 -0.63 2.71; H(l) -3.91 -0.64 2.16"}, "run_times": ["a search for a fragment's layers with the learned potential PET-MAD (162 atoms): 3,865 s on 16 vCPUs (AMD EPYC).", "anneals by molecular dynamics, and relaxations with a learned potential, and not DFT (117 atoms): 123 s on one shared H100.", "relaxations with a learned potential, and not DFT, 2 runs (117 to 127 atoms): 2 s each on one shared H100.", "rev-vdW-DF2 relaxation of a slab in our DFT code, 10 runs (117 to 127 atoms): 153 to 882 s each on 16 vCPUs (AMD EPYC, Intel Xeon).", "rev-vdW-DF2 single point on a slab in our DFT code, with a search for lower electronic states, 3 runs (117 to 127 atoms): 30 to 460 s each on 16 vCPUs (AMD EPYC, Intel Xeon).", "a search for a fragment's poses with the learned potential PET-MAD (82 atoms): 605 s on 16 vCPUs (AMD EPYC).", "a search for a fragment's poses among spectators with the learned potential PET-MAD (127 atoms): 885 s on 16 vCPUs (Intel Xeon).", "r²SCAN+rVV10 single point on a slab in our DFT code, with a search for lower electronic states, 2 runs (117 to 127 atoms): 160 to 162 s each on 16 vCPUs (AMD EPYC).", "optB88-vdW single point on a slab in our DFT code, with a search for lower electronic states, 2 runs (117 to 127 atoms): 75 to 130 s each on 16 vCPUs (AMD EPYC, Intel Xeon).", "RPBE single point on a slab in our DFT code, with a search for lower electronic states, 2 runs (117 to 127 atoms): 41 to 63 s each on 16 vCPUs (AMD EPYC).", "rev-vdW-DF2 force constants of an adsorbate by finite differences in our DFT code, 2 runs (127 atoms): 390 to 419 s each on 16 vCPUs (AMD EPYC)."]}